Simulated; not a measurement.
{"formula": "Sm3RuO7", "space_group": "Amm2", "property": "lattice thermal conductivity", "of": {"temperature_K": 600}, "method": {"name": "the phonons' Boltzmann equation with three-phonon, four-phonon and isotope scattering but none by spins, and wave-like tunnelling between branches, on forces from r²SCAN", "program": "Our DFT code, phono3py 4.13 and FourPhonon 1.3, with our own scripts for the force constants", "known_error": "In our tests near 300 K, some in PBEsol, crystals that were too anharmonic for this method or had imaginary modes came out at 0.3 to 4 times the measured value."}, "notes": ["An element's sites are numbered in the order in which the structure lists them.", "Wavevectors q are in the reciprocal axes of the conventional cell.", "Our tests of these vibrations against measurement had no crystal with a partly filled 4f shell in the core.", "The remaining notes are on the crystal's structure and ground state.", "Sm is calculated as trivalent, with its 4f electrons held in the core, so their moment and levels are left out. Its PAW file is pslibrary's, regenerated with an added f projector that was set by agreement with VASP.", "Sm's empty 4f level may really lie below the conduction band, and narrow the gap.", "r²SCAN can choose the wrong magnetic order, or give one to a crystal that really has none."], "caution": "Some of these results are doubtful; see the notes after them.", "values": {"conductivity_W_per_m_K": null}, "structure": {"cell": {"a": 7.431, "b": 10.722, "c": 7.449}, "sites": [["Sm", "4c", 0.2475, 0, 0], ["Sm", "4d", 0, 0.2196, 0.3357], ["Sm", "4e", 0.5, 0.2268, 0.7306], ["Ru", "4c", 0.2515, 0, 0.537], ["O", "2a", 0, 0, 0.4583], ["O", "2b", 0.5, 0, 0.6264], ["O", "4d", 0, 0.1336, 0.0583], ["O", "4e", 0.5, 0.1312, 0.0069], ["O", "8f", 0.2117, 0.126, 0.7279], ["O", "8f", 0.2927, 0.1287, 0.3638]], "relaxed_in": "r²SCAN", "starting_structure": "a measured one from the Crystallography Open Database"}, "ground_state": {"method": "r²SCAN", "program": "our DFT code", "energy_above_hull_meV_per_atom": 0, "magnetic_order_without_4f_moments": "antiferromagnetic"}, "notes_on_the_results": {"notes": ["The conductivity isn't settled, since at 600 K the calculated widths of its phonons are on average 9.6% of their frequencies, and we trust this perturbation theory only up to 8%. The fitted force constants give no imaginary phonon.", "The solution itself came to 1.63 W/(m K), as a mean over directions. That and the figures below may be far off, and count as no values. In our tests, crystals that were too anharmonic mostly came out at 0.4 to 0.9 times their measured conductivities, but CuI at 4 times. The force constants were fitted to the forces in 36 randomly displaced supercells, with Born charges found by perturbation theory in our DFT code with PBEsol+U, on the crystal as relaxed in that, with a U of 3.5 eV on Ru.", "By direction, the solution came to 2.02 W/(m K) along a, 1.60 along b and 1.27 along c.", "The forces are those of the antiferromagnetic state that was calculated, at 0 K. Its spins then have less symmetry than the crystal, so the fit averages the force constants over their domains, and misses the harmonic forces by 0.3%. Heat that the spins carry is left out, and so is their scattering of phonons. That scattering would lower the lattice's part, above all where the spins are disordered. In our test at 300 K, MnF₂, MnO and MnTe, and NiO and Fe₂O₃ with a U, came out at 0.7 to 1.4 times their measured conductivities, but Cr₂O₃ at 3.4 times.", "The heat capacity is 2.88 MJ/(m³ K). In displacements as large as classical thermal motion's, the cubic forces are 21% of the harmonic ones. The strongest bonds set that figure, which says little of a loosely held atom. Over all the modes, most of which carry little heat, the phonons' widths are on average 9.6% of their frequencies. Four-phonon collisions make 26% of the scattering of those that carry the heat.", "Half of the heat is carried by phonons below 44 cm⁻¹, and nine tenths below 275, in a spectrum that reaches 761. Half is carried by free paths of over 8.4 nm, in modes that hold 0.37% of the heat capacity. Half is carried by phonons that are faster than 2.8 km/s, and half by those that live longer than 2.7 ps. These medians follow whichever modes still carry the heat, so more scattering can raise them.", "By frequency, in steps of 50 cm⁻¹ from zero, the shares of the heat are 54, 15, 7, 6, 7, 2, 2, 1, 1 and 1%, with 4% above 500. By branch, counted from the lowest at each wavevector, the first 6 carry 22, 28, 12, 3, 1 and 1%, and the other 60 together 33%.", "These are the 8 modes with the largest shares of the heat on this mesh of 250 wavevectors, each with its number of equivalent wavevectors, its frequency, speed and lifetime, and their joint share: branch 3 at q = (0, 1/5, 0), ×2, 38 cm⁻¹, 6.0 km/s, 11 ps, 6.2%; branch 1 at q = (1/5, 0, 0), ×2, 25 cm⁻¹, 2.7 km/s, 29 ps, 5.8%; branch 2 at q = (0, 1/5, 0), ×2, 23 cm⁻¹, 3.6 km/s, 25 ps, 5.0%; branch 2 at q = (1/5, 1/5, 0), ×4, 34 cm⁻¹, 2.9 km/s, 14 ps, 4.8%; branch 1 at q = (0, 1/5, 0), ×2, 20 cm⁻¹, 3.2 km/s, 28 ps, 4.5%; branch 2 at q = (1/5, 0, 0), ×2, 32 cm⁻¹, 3.5 km/s, 12 ps, 3.9%; branch 1 at q = (0, 0, 1/5), ×2, 25 cm⁻¹, 2.8 km/s, 14 ps, 2.9%; branch 2 at q = (1/5, 1/5, 1/5), ×8, 44 cm⁻¹, 2.8 km/s, 4.7 ps, 2.8%. The modes nearest Γ also stand for the longer waves that the mesh misses, so their shares, and those of the lowest frequencies, depend on the mesh. The four-phonon rates are sampled at random, so the lifetime and share of a mode that is scattered mostly that way can be far off.", "It would be 23% higher without four-phonon scattering, the same with one isotope of each element, and the same by relaxation times. Tunnelling between modes gives 46% of it, or 0.74 W/(m K), which is left out of the shares of the heat above. Our own correction for the longest sound waves, which phono3py's mesh samples poorly, gives 9% of the conductivity. In grains of 100 nm, whose walls scatter every phonon, it is 1.46 W/(m K), or 90% as much. That includes 0.74 W/(m K) of tunnelling, which was calculated again with the walls' scattering added to the modes' widths. Of the heat in those grains, tunnelling aside, half is carried below 54 cm⁻¹ and nine tenths below 331, and the lowest three branches carry 54%. With tunnelling, the conductivity within such a grain is 1.81 W/(m K) along a, 1.36 along b and 1.21 along c. Tunnelling isn't calculated again for the mean values without four-phonon scattering and with one isotope of each element, but is held at 0.74 W/(m K).", "By the fitted force constants, the lowest optical mode at Γ is 72 cm⁻¹, moving the atoms mostly along c, with 95% of its kinetic energy on Sm (93% on Sm1); and the lowest mode of the waves that double the cell, at q = (0, 1/2, 1/2), is 22 cm⁻¹, moving the atoms mostly along c, with 74% of its kinetic energy on Sm (69% on Sm1) and 17% on O (11% on O6). Under 40 cm⁻¹ the fit can be off by tens of cm⁻¹, and can hide a weak instability. A mode can be low because its atoms are heavy, so these shares needn't show which atom is held most loosely.", "At 600 K its phonons are strongly damped. Heat then also shifts their frequencies, which is left out, and can change the value by a third or more. The 4f levels of Sm, which scatter phonons and hold heat in a real crystal, are left out.", "A separate calculation of its harmonic spectrum, by frozen waves, found no imaginary mode at its own wavevectors.", "The remaining notes are on the crystal's structure and ground state.", "The crystal's relaxation began in space group Cmcm with 22 atoms in the primitive cell, and didn't keep that symmetry.", "The pattern of the opposed spins is in doubt, since the order that was lowest in rougher runs seems to lack a change of structure by which the ground state gained. In rougher runs, whose k-points may differ, another magnetic order lies only 1.8 meV per Ru above the one that is given, and has a gap in r²SCAN that is about 0.3 eV narrower.", "Without a U, the gap in r²SCAN of a compound with moments on an open d shell can be several times too narrow.", "The ground state leaves out spin–orbit coupling, which is strong on Ru, and can change or remove the moments, and with them the order and any gap."]}, "run_times": {"this_property": ["Drawing of randomly displaced supercells: 4 s on 4 vCPUs (AMD EPYC).", "Our DFT code, r²SCAN single point, 40 runs (spin-polarised): from 38 s (132 atoms, 4 k-points) to 6.4 min (220 atoms, 9 k-points) on 16 vCPUs (AMD EPYC), summing to 84 min.", "Our DFT code, PBEsol+U single point, 2 runs (44 atoms, spin-polarised): 47 s (24 k-points) and 91 s (75 k-points) on 16 vCPUs (AMD EPYC).", "Our DFT code, PBEsol+U relaxation (44 atoms, 24 k-points, spin-polarised, 7 steps): 5.4 min on 16 vCPUs (Intel Xeon).", "Our DFT code, PBEsol+U single point with band energies, 3 runs (44 atoms, 75 k-points, spin-polarised): from 2.0 min (bands at 17 k-points) to 8.0 min (bands at 70 k-points) on 16 vCPUs, summing to 14 min.", "Our DFT code, PBEsol+U DFPT permittivity and Born charges with their ground state (44 atoms, 45 k-points, 96-point k-mesh for the field's response in a reduced basis, spin-polarised): 13 min on 32 vCPUs (AMD EPYC).", "phono3py and FourPhonon, phonon Boltzmann transport with three-phonon scattering and randomly sampled four-phonon processes, after a fit of force constants to given forces (22 atoms, 250 three-phonon q-points): 5.1 min on 16 vCPUs (Intel Xeon).", "Together these used 36 vCPU-hours."]}}